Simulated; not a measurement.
{"series": "Core levels after adsorption of Pt(MeCp)Me3 on metals with adsorbed O", "what_changes": "the metal, with its usual cover of O", "about": "These values are gathered from the members' own records, and the series may have further members that aren't given here. A pair of members is compared in the methods that have both. The methods disagree on it if two put it in opposite orders, each by more than any stated margin, and it's otherwise too close to tell if one is within that margin. Signs are counted likewise. A percentage is null where the mean size is within the margin. Agreement between methods doesn't show that they're right.", "quantities": [{"quantity": "Pt 4f7/2 binding energy from the Fermi level, in eV", "methods_and_checks": ["Plane-wave PAW DFT in VASP 6.6.1, as the difference of total energies with and without a core hole, corrected on a surface for the hole's periodic images. Each functional takes the same structure, which r²SCAN+rVV10 in our DFT code relaxed, mostly from a learned potential's proposal. Each element's binding energies are tied to one measured line, so the functionals' agreement on their size shows little, and it's their changes between members that test them. The runs have a frozen core, and on our test molecules r²SCAN's 2p shifts of Al, Si, P and S were on average 6 to 7% larger than all-electron PySCF's, by up to 0.6 eV, and some metals' were off by as large a share or more. A small shift whose initial- and final-state parts nearly cancel can be off by a larger one. A member with unlike atoms of an element gives the sort that its note names. Unless the quantity names an element, that atom can be of another element from one member to the next, as the one that binds comes first. Outside metals each face has its own zero, its vacuum level, so a change of binding energy between faces includes that of their potentials, and spectra wouldn't show it as it stands. Members can differ in their site and coverage, and their own records have the known errors."], "members": [{"member": "Ru(0001), with a quarter layer of O in hcp hollows (2×2)", "note": "4f7/2 of Pt in Pt(MeCp)Me3, bonded to 4 C, and to 3 Ru of the surface; its own record has a doubt; its sort is unchecked against measurements", "r²SCAN": 72.29, "RPBE": 72.15, "PBEsol": 72.08}, {"member": "Ir(111), with a quarter layer of O in fcc hollows (2×2)", "note": "4f7/2 of Pt in Pt(MeCp)Me3, bonded to 8 C; its sort is unchecked against measurements", "r²SCAN": 73.42, "RPBE": 73.21, "PBEsol": 73.07}], "agreement": {"margin": 0.1, "all methods": {"on_each_member's_sign": {"agree": 2, "disagree": 0}, "on_each_pair's_order": {"agree": 1, "disagree": 0}}, "RPBE against r²SCAN": {"on_each_member's_sign": {"agree": 2, "disagree": 0}, "on_each_pair's_order": {"agree": 1, "disagree": 0}, "mean_difference": -0.175, "mean_absolute_difference_as_percent_of_the_mean_size": 0.2, "mean_absolute_difference_in_changes_between_members_as_percent_of_their_mean_size": 6.2}, "PBEsol against r²SCAN": {"on_each_member's_sign": {"agree": 2, "disagree": 0}, "on_each_pair's_order": {"agree": 1, "disagree": 0}, "mean_difference": -0.28, "mean_absolute_difference_as_percent_of_the_mean_size": 0.4, "mean_absolute_difference_in_changes_between_members_as_percent_of_their_mean_size": 12.4}}}, {"quantity": "shift from free Pt(MeCp)Me3's Pt bonded to 8 C, in eV", "methods_and_checks": ["Plane-wave PAW DFT in VASP 6.6.1, as the difference of total energies with and without a core hole, corrected on a surface for the hole's periodic images. Each functional takes the same structure, which r²SCAN+rVV10 in our DFT code relaxed, mostly from a learned potential's proposal. Each element's binding energies are tied to one measured line, so the functionals' agreement on their size shows little, and it's their changes between members that test them. The runs have a frozen core, and on our test molecules r²SCAN's 2p shifts of Al, Si, P and S were on average 6 to 7% larger than all-electron PySCF's, by up to 0.6 eV, and some metals' were off by as large a share or more. A small shift whose initial- and final-state parts nearly cancel can be off by a larger one. A member with unlike atoms of an element gives the sort that its note names. Unless the quantity names an element, that atom can be of another element from one member to the next, as the one that binds comes first. Outside metals each face has its own zero, its vacuum level, so a change of binding energy between faces includes that of their potentials, and spectra wouldn't show it as it stands. Members can differ in their site and coverage, and their own records have the known errors."], "members": [{"member": "Ru(0001), with a quarter layer of O in hcp hollows (2×2)", "note": "4f7/2 of Pt in Pt(MeCp)Me3, bonded to 4 C, and to 3 Ru of the surface; counted from free Pt(MeCp)Me3's Pt bonded to 8 C; its own record has a doubt; its sort is unchecked against measurements", "r²SCAN": -1.49, "RPBE": -1.55, "PBEsol": -1.32}, {"member": "Ir(111), with a quarter layer of O in fcc hollows (2×2)", "note": "4f7/2 of Pt in Pt(MeCp)Me3, bonded to 8 C; counted from free Pt(MeCp)Me3's Pt bonded to 8 C; its sort is unchecked against measurements", "r²SCAN": 0.13, "RPBE": -0.04, "PBEsol": 0.1}], "agreement": {"margin": 0.1, "all methods": {"on_each_member's_sign": {"agree": 1, "disagree": 0, "too_close_to_tell": 1}, "on_each_pair's_order": {"agree": 1, "disagree": 0}}, "RPBE against r²SCAN": {"on_each_member's_sign": {"agree": 1, "disagree": 0, "too_close_to_tell": 1}, "on_each_pair's_order": {"agree": 1, "disagree": 0}, "mean_difference": -0.115, "mean_absolute_difference_as_percent_of_the_mean_size": 14.2, "mean_absolute_difference_in_changes_between_members_as_percent_of_their_mean_size": 6.8}, "PBEsol against r²SCAN": {"on_each_member's_sign": {"agree": 1, "disagree": 0, "too_close_to_tell": 1}, "on_each_pair's_order": {"agree": 1, "disagree": 0}, "mean_difference": 0.07, "mean_absolute_difference_as_percent_of_the_mean_size": 12.3, "mean_absolute_difference_in_changes_between_members_as_percent_of_their_mean_size": 12.3}}}, {"quantity": "C 1s binding energy from the Fermi level, in eV", "methods_and_checks": ["Plane-wave PAW DFT in VASP 6.6.1, as the difference of total energies with and without a core hole, corrected on a surface for the hole's periodic images. Each functional takes the same structure, which r²SCAN+rVV10 in our DFT code relaxed, mostly from a learned potential's proposal. Each element's binding energies are tied to one measured line, so the functionals' agreement on their size shows little, and it's their changes between members that test them. The runs have a frozen core, and on our test molecules r²SCAN's 2p shifts of Al, Si, P and S were on average 6 to 7% larger than all-electron PySCF's, by up to 0.6 eV, and some metals' were off by as large a share or more. A small shift whose initial- and final-state parts nearly cancel can be off by a larger one. A member with unlike atoms of an element gives the sort that its note names. Unless the quantity names an element, that atom can be of another element from one member to the next, as the one that binds comes first. Outside metals each face has its own zero, its vacuum level, so a change of binding energy between faces includes that of their potentials, and spectra wouldn't show it as it stands. Members can differ in their site and coverage, and their own records have the known errors."], "members": [{"member": "Ru(0001), with a quarter layer of O in hcp hollows (2×2)", "note": "1s of C in Pt(MeCp)Me3, bonded to H and 2 C, and to Ru of the surface; its own record has a doubt; its sort is unchecked against measurements", "r²SCAN": 283.37, "RPBE": 283.43, "PBEsol": 283.54}, {"member": "Ir(111), with a quarter layer of O in fcc hollows (2×2)", "note": "1s of C in Pt(MeCp)Me3, bonded to H, 2 C and Pt, and to Ir of the surface; its sort is unchecked against measurements", "r²SCAN": 284.38, "RPBE": 284.45, "PBEsol": 284.5}], "agreement": {"margin": 0.1, "all methods": {"on_each_member's_sign": {"agree": 2, "disagree": 0}, "on_each_pair's_order": {"agree": 1, "disagree": 0}}, "RPBE against r²SCAN": {"on_each_member's_sign": {"agree": 2, "disagree": 0}, "on_each_pair's_order": {"agree": 1, "disagree": 0}, "mean_difference": 0.065, "mean_absolute_difference_as_percent_of_the_mean_size": 0.0, "mean_absolute_difference_in_changes_between_members_as_percent_of_their_mean_size": 1.0}, "PBEsol against r²SCAN": {"on_each_member's_sign": {"agree": 2, "disagree": 0}, "on_each_pair's_order": {"agree": 1, "disagree": 0}, "mean_difference": 0.145, "mean_absolute_difference_as_percent_of_the_mean_size": 0.1, "mean_absolute_difference_in_changes_between_members_as_percent_of_their_mean_size": 5.0}}}, {"quantity": "shift from free Pt(MeCp)Me3's C bonded to H, 2 C and Pt, in eV", "methods_and_checks": ["Plane-wave PAW DFT in VASP 6.6.1, as the difference of total energies with and without a core hole, corrected on a surface for the hole's periodic images. Each functional takes the same structure, which r²SCAN+rVV10 in our DFT code relaxed, mostly from a learned potential's proposal. Each element's binding energies are tied to one measured line, so the functionals' agreement on their size shows little, and it's their changes between members that test them. The runs have a frozen core, and on our test molecules r²SCAN's 2p shifts of Al, Si, P and S were on average 6 to 7% larger than all-electron PySCF's, by up to 0.6 eV, and some metals' were off by as large a share or more. A small shift whose initial- and final-state parts nearly cancel can be off by a larger one. A member with unlike atoms of an element gives the sort that its note names. Unless the quantity names an element, that atom can be of another element from one member to the next, as the one that binds comes first. Outside metals each face has its own zero, its vacuum level, so a change of binding energy between faces includes that of their potentials, and spectra wouldn't show it as it stands. Members can differ in their site and coverage, and their own records have the known errors."], "members": [{"member": "Ru(0001), with a quarter layer of O in hcp hollows (2×2)", "note": "1s of C in Pt(MeCp)Me3, bonded to H and 2 C, and to Ru of the surface; counted from free Pt(MeCp)Me3's C bonded to H, 2 C and Pt (the one at 290.20 eV in r²SCAN, 1.41, 1.43 and 2.33 Å from its heavy neighbours); its own record has a doubt; its sort is unchecked against measurements. Of its like atoms that share a line, only the one with the hole gives the shift. They differ in the gas, so a step to another member can include a change of atom.", "r²SCAN": -1.61, "RPBE": -1.68, "PBEsol": -1.47}, {"member": "Ir(111), with a quarter layer of O in fcc hollows (2×2)", "note": "1s of C in Pt(MeCp)Me3, bonded to H, 2 C and Pt, and to Ir of the surface; counted from free Pt(MeCp)Me3's C bonded to H, 2 C and Pt (the one at 290.27 eV in r²SCAN, 1.41, 1.43 and 2.33 Å from its heavy neighbours); its sort is unchecked against measurements", "r²SCAN": -0.17, "RPBE": -0.28, "PBEsol": -0.14}], "agreement": {"margin": 0.1, "all methods": {"on_each_member's_sign": {"agree": 2, "disagree": 0}, "on_each_pair's_order": {"agree": 1, "disagree": 0}}, "RPBE against r²SCAN": {"on_each_member's_sign": {"agree": 2, "disagree": 0}, "on_each_pair's_order": {"agree": 1, "disagree": 0}, "mean_difference": -0.09, "mean_absolute_difference_as_percent_of_the_mean_size": 10.1, "mean_absolute_difference_in_changes_between_members_as_percent_of_their_mean_size": 2.8}, "PBEsol against r²SCAN": {"on_each_member's_sign": {"agree": 2, "disagree": 0}, "on_each_pair's_order": {"agree": 1, "disagree": 0}, "mean_difference": 0.085, "mean_absolute_difference_as_percent_of_the_mean_size": 9.6, "mean_absolute_difference_in_changes_between_members_as_percent_of_their_mean_size": 7.6}}}, {"quantity": "shift from free Pt(MeCp)Me3's C bonded to 3 H and Pt, in eV", "methods_and_checks": ["Plane-wave PAW DFT in VASP 6.6.1, as the difference of total energies with and without a core hole, corrected on a surface for the hole's periodic images. Each functional takes the same structure, which r²SCAN+rVV10 in our DFT code relaxed, mostly from a learned potential's proposal. Each element's binding energies are tied to one measured line, so the functionals' agreement on their size shows little, and it's their changes between members that test them. The runs have a frozen core, and on our test molecules r²SCAN's 2p shifts of Al, Si, P and S were on average 6 to 7% larger than all-electron PySCF's, by up to 0.6 eV, and some metals' were off by as large a share or more. A small shift whose initial- and final-state parts nearly cancel can be off by a larger one. A member with unlike atoms of an element gives the sort that its note names. Unless the quantity names an element, that atom can be of another element from one member to the next, as the one that binds comes first. Outside metals each face has its own zero, its vacuum level, so a change of binding energy between faces includes that of their potentials, and spectra wouldn't show it as it stands. Members can differ in their site and coverage, and their own records have the known errors."], "members": [{"member": "Ru(0001), with a quarter layer of O in hcp hollows (2×2)", "note": "1s of C in Pt(MeCp)Me3, bonded to 3 H and Pt, and to Ru of the surface; counted from free Pt(MeCp)Me3's C bonded to 3 H and Pt; its own record has a doubt; its sort is unchecked against measurements", "r²SCAN": -0.85, "RPBE": -0.93, "PBEsol": -0.7}, {"member": "Ir(111), with a quarter layer of O in fcc hollows (2×2)", "note": "1s of C in Pt(MeCp)Me3, bonded to 3 H and Pt; the mean of 2 at 0.42 and 1 at 0.53 in r²SCAN; counted from free Pt(MeCp)Me3's C bonded to 3 H and Pt; its own record has a doubt; its sort is unchecked against measurements", "r²SCAN": 0.46, "RPBE": 0.3, "PBEsol": 0.42}], "agreement": {"margin": 0.1, "all methods": {"on_each_member's_sign": {"agree": 2, "disagree": 0}, "on_each_pair's_order": {"agree": 1, "disagree": 0}}, "RPBE against r²SCAN": {"on_each_member's_sign": {"agree": 2, "disagree": 0}, "on_each_pair's_order": {"agree": 1, "disagree": 0}, "mean_difference": -0.12, "mean_absolute_difference_as_percent_of_the_mean_size": 18.3, "mean_absolute_difference_in_changes_between_members_as_percent_of_their_mean_size": 6.1}, "PBEsol against r²SCAN": {"on_each_member's_sign": {"agree": 2, "disagree": 0}, "on_each_pair's_order": {"agree": 1, "disagree": 0}, "mean_difference": 0.055, "mean_absolute_difference_as_percent_of_the_mean_size": 14.5, "mean_absolute_difference_in_changes_between_members_as_percent_of_their_mean_size": 14.5}}}, {"quantity": "shift from free Pt(MeCp)Me3's C bonded to 3 C and Pt, in eV", "methods_and_checks": ["Plane-wave PAW DFT in VASP 6.6.1, as the difference of total energies with and without a core hole, corrected on a surface for the hole's periodic images. Each functional takes the same structure, which r²SCAN+rVV10 in our DFT code relaxed, mostly from a learned potential's proposal. Each element's binding energies are tied to one measured line, so the functionals' agreement on their size shows little, and it's their changes between members that test them. The runs have a frozen core, and on our test molecules r²SCAN's 2p shifts of Al, Si, P and S were on average 6 to 7% larger than all-electron PySCF's, by up to 0.6 eV, and some metals' were off by as large a share or more. A small shift whose initial- and final-state parts nearly cancel can be off by a larger one. A member with unlike atoms of an element gives the sort that its note names. Unless the quantity names an element, that atom can be of another element from one member to the next, as the one that binds comes first. Outside metals each face has its own zero, its vacuum level, so a change of binding energy between faces includes that of their potentials, and spectra wouldn't show it as it stands. Members can differ in their site and coverage, and their own records have the known errors."], "members": [{"member": "Ru(0001), with a quarter layer of O in hcp hollows (2×2)", "note": "1s of C in Pt(MeCp)Me3, bonded to 3 C; counted from free Pt(MeCp)Me3's C bonded to 3 C and Pt; its own record has a doubt; its sort is unchecked against measurements", "r²SCAN": -1.8, "RPBE": -1.91, "PBEsol": -1.72}, {"member": "Ir(111), with a quarter layer of O in fcc hollows (2×2)", "note": "1s of C in Pt(MeCp)Me3, bonded to 3 C and Pt; counted from free Pt(MeCp)Me3's C bonded to 3 C and Pt; its sort is unchecked against measurements", "r²SCAN": -0.09, "RPBE": -0.24, "PBEsol": -0.11}], "agreement": {"margin": 0.1, "all methods": {"on_each_member's_sign": {"agree": 1, "disagree": 0, "too_close_to_tell": 1}, "on_each_pair's_order": {"agree": 1, "disagree": 0}}, "RPBE against r²SCAN": {"on_each_member's_sign": {"agree": 1, "disagree": 0, "too_close_to_tell": 1}, "on_each_pair's_order": {"agree": 1, "disagree": 0}, "mean_difference": -0.13, "mean_absolute_difference_as_percent_of_the_mean_size": 13.8, "mean_absolute_difference_in_changes_between_members_as_percent_of_their_mean_size": 2.3}, "PBEsol against r²SCAN": {"on_each_member's_sign": {"agree": 1, "disagree": 0, "too_close_to_tell": 1}, "on_each_pair's_order": {"agree": 1, "disagree": 0}, "mean_difference": 0.03, "mean_absolute_difference_as_percent_of_the_mean_size": 5.3, "mean_absolute_difference_in_changes_between_members_as_percent_of_their_mean_size": 5.8}}}, {"quantity": "shift from free Pt(MeCp)Me3's C bonded to 3 H and C, in eV", "methods_and_checks": ["Plane-wave PAW DFT in VASP 6.6.1, as the difference of total energies with and without a core hole, corrected on a surface for the hole's periodic images. Each functional takes the same structure, which r²SCAN+rVV10 in our DFT code relaxed, mostly from a learned potential's proposal. Each element's binding energies are tied to one measured line, so the functionals' agreement on their size shows little, and it's their changes between members that test them. The runs have a frozen core, and on our test molecules r²SCAN's 2p shifts of Al, Si, P and S were on average 6 to 7% larger than all-electron PySCF's, by up to 0.6 eV, and some metals' were off by as large a share or more. A small shift whose initial- and final-state parts nearly cancel can be off by a larger one. A member with unlike atoms of an element gives the sort that its note names. Unless the quantity names an element, that atom can be of another element from one member to the next, as the one that binds comes first. Outside metals each face has its own zero, its vacuum level, so a change of binding energy between faces includes that of their potentials, and spectra wouldn't show it as it stands. Members can differ in their site and coverage, and their own records have the known errors."], "members": [{"member": "Ru(0001), with a quarter layer of O in hcp hollows (2×2)", "note": "1s of C in Pt(MeCp)Me3, bonded to 3 H and C; counted from free Pt(MeCp)Me3's C bonded to 3 H and C; its own record has a doubt; its sort is unchecked against measurements", "r²SCAN": -1.18, "RPBE": -1.27, "PBEsol": -1.13}, {"member": "Ir(111), with a quarter layer of O in fcc hollows (2×2)", "note": "1s of C in Pt(MeCp)Me3, bonded to 3 H and C; counted from free Pt(MeCp)Me3's C bonded to 3 H and C; its sort is unchecked against measurements", "r²SCAN": 0.01, "RPBE": -0.1, "PBEsol": -0.02}], "agreement": {"margin": 0.1, "all methods": {"on_each_member's_sign": {"agree": 1, "disagree": 0, "too_close_to_tell": 1}, "on_each_pair's_order": {"agree": 1, "disagree": 0}}, "RPBE against r²SCAN": {"on_each_member's_sign": {"agree": 1, "disagree": 0, "too_close_to_tell": 1}, "on_each_pair's_order": {"agree": 1, "disagree": 0}, "mean_difference": -0.1, "mean_absolute_difference_as_percent_of_the_mean_size": 16.8, "mean_absolute_difference_in_changes_between_members_as_percent_of_their_mean_size": 1.7}, "PBEsol against r²SCAN": {"on_each_member's_sign": {"agree": 1, "disagree": 0, "too_close_to_tell": 1}, "on_each_pair's_order": {"agree": 1, "disagree": 0}, "mean_difference": 0.01, "mean_absolute_difference_as_percent_of_the_mean_size": 6.7, "mean_absolute_difference_in_changes_between_members_as_percent_of_their_mean_size": 6.7}}}, {"quantity": "shift from the substrate's own line, of a surface atom that the species has changed, in eV", "methods_and_checks": ["Plane-wave PAW DFT in VASP 6.6.1, as the difference of total energies with and without a core hole, corrected on a surface for the hole's periodic images. Each functional takes the same structure, which r²SCAN+rVV10 in our DFT code relaxed, mostly from a learned potential's proposal. Each element's binding energies are tied to one measured line, so the functionals' agreement on their size shows little, and it's their changes between members that test them. The runs have a frozen core, and on our test molecules r²SCAN's 2p shifts of Al, Si, P and S were on average 6 to 7% larger than all-electron PySCF's, by up to 0.6 eV, and some metals' were off by as large a share or more. A small shift whose initial- and final-state parts nearly cancel can be off by a larger one. A member with unlike atoms of an element gives the sort that its note names. Unless the quantity names an element, that atom can be of another element from one member to the next, as the one that binds comes first. Outside metals each face has its own zero, its vacuum level, so a change of binding energy between faces includes that of their potentials, and spectra wouldn't show it as it stands. Members can differ in their site and coverage, and their own records have the known errors."], "members": [{"member": "Ru(0001), with a quarter layer of O in hcp hollows (2×2)", "note": "3d5/2 of surface Ru bonded to 9 Ru, and to 2 C of the species; its own record has a doubt; its sort is unchecked against measurements", "r²SCAN": -0.41, "RPBE": -0.37, "PBEsol": -0.35}, {"member": "Ir(111), with a quarter layer of O in fcc hollows (2×2)", "note": "4f7/2 of surface Ir bonded to 9 Ir, and to C of the species; its sort is unchecked against measurements", "r²SCAN": -0.48, "RPBE": -0.47, "PBEsol": -0.46}], "agreement": {"margin": 0.1, "all methods": {"on_each_member's_sign": {"agree": 2, "disagree": 0}, "on_each_pair's_order": {"agree": 0, "disagree": 0, "too_close_to_tell": 1}}, "RPBE against r²SCAN": {"on_each_member's_sign": {"agree": 2, "disagree": 0}, "on_each_pair's_order": {"agree": 0, "disagree": 0, "too_close_to_tell": 1}, "mean_difference": 0.025, "mean_absolute_difference_as_percent_of_the_mean_size": 5.6, "mean_absolute_difference_in_changes_between_members_as_percent_of_their_mean_size": null}, "PBEsol against r²SCAN": {"on_each_member's_sign": {"agree": 2, "disagree": 0}, "on_each_pair's_order": {"agree": 0, "disagree": 0, "too_close_to_tell": 1}, "mean_difference": 0.04, "mean_absolute_difference_as_percent_of_the_mean_size": 9.0, "mean_absolute_difference_in_changes_between_members_as_percent_of_their_mean_size": null}}}]}